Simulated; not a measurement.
{"formula": "SbAs3Se6", "space_group": "P2_1/m", "property": "relaxed structure and formation energy", "method": {"name": "r²SCAN+rVV10", "program": "dft", "known_error": "On crystals of molecules or chains in our tests, it missed measured formation enthalpies by 0.07 eV per atom and volumes by 3% on average. Its competing phases and elements may have used any of our builds. Put on one zero, their energies agreed within 0.13 meV per atom in nine of ten, but about one magnetic run in fifty ended in another state."}, "notes": ["The values with spin–orbit coupling rest on a further run, with no atom moved. All the others leave it out.", "The hull is built from a list of measured and predicted phases of these elements, in the same method. Most of those were relaxed by a learned potential and then loosely by DFT, which in a few left the potential's cell as it was.", "A label such as As1 counts that element's sites, in the structure's order.", "The formation energy is relative to rhombohedral Sb, grey As and trigonal Se.", "Our list of phases has no other structure of this formula, so none was compared.", "Without spin–orbit coupling, a narrow gap in r²SCAN+rVV10 of a compound of Sb, Te, Hg or Tl can be too wide as well as too narrow."], "caution": "Some of these results are doubtful; see the notes after them.", "values": {"formation_energy_eV_per_atom": -0.148, "energy_above_hull_meV_per_atom": 27, "cohesive_energy_eV_per_atom": 2.97, "band_gap_eV": 0.63, "gap_is_direct": false, "least_direct_gap_eV": 0.78, "density_g_per_cm3": 5.31, "volume_Å3_per_atom": 25.66, "magnetic_order": "none", "formation_energy_with_spin_orbit_eV_per_atom": -0.145, "band_gap_with_spin_orbit_eV": 0.61, "least_direct_gap_with_spin_orbit_eV": 0.75, "dimensions_of_bonding": 1, "is_polar": false, "nearest_neighbours_Å": {"As–Se": 2.4, "Sb–Se": 2.67}, "neighbours": {"Sb": "6 Se (3 at 2.67 to 2.68 and 3 at 3.18 to 3.22 Å)", "As1": "6 Se at 2.54 to 2.83 Å [AsSe₆ octahedron, uneven bonds, angles 85 to 93°]", "As2": "5 Se (1 at 2.40, 2 at 2.62 and 2 at 2.87 Å) [AsSe₅ square pyramid]", "As3": "3 Se (1 at 2.41 and 2 at 2.52 Å) [AsSe₃ trigonal pyramid]", "Se1": "3 As (2 at 2.52 and 1 at 2.83 Å, the nearest two 98° apart)", "Se2": "2 As at 2.62 Å and 1 Sb at 2.68 Å", "Se3": "3 As (1 at 2.54 and 2 at 2.66 Å)", "Se4": "3 As (1 at 2.40 and 2 at 2.87 Å) and 2 Sb at 3.18 Å", "Se5": "3 As (1 at 2.41 and 2 at 2.74 Å)", "Se6": "3 Sb (2 at 2.67 and 1 at 3.22 Å, the nearest two 91° apart)"}, "shortest_distances_of_other_pairs_Å": {"Sb–Sb": 3.81}, "lowest_mixture_of_other_formulas": [{"formula": "As2Se3", "space_group": "P2_1/c", "share_of_atoms": 0.75, "formation_energy_eV_per_atom": -0.137, "structure_is_from": "the Materials Project"}, {"formula": "Sb2Se3", "space_group": "Pnma", "share_of_atoms": 0.25, "formation_energy_eV_per_atom": -0.289, "structure_is_from": "the Materials Project"}], "energy_above_that_mixture_meV_per_atom": 27}, "structure": {"cell": {"a": 11.642, "b": 3.809, "c": 12.126, "beta": 107.32}, "sites": [["Sb", "2e", 0.1679, 0.25, 0.4781], ["As", "2e", 0.3645, 0.25, 0.947], ["As", "2e", 0.5882, 0.25, 0.6299], ["As", "2e", 0.9143, 0.25, 0.1488], ["Se", "2e", 0.14, 0.25, 0.9928], ["Se", "2e", 0.2532, 0.25, 0.2959], ["Se", "2e", 0.5602, 0.25, 0.8944], ["Se", "2e", 0.6041, 0.25, 0.437], ["Se", "2e", 0.7385, 0.25, 0.2149], ["Se", "2e", 0.984, 0.25, 0.6312]], "relaxed_in": "r²SCAN+rVV10", "before_relaxation": {"source": "a calculated one from the Alexandria database", "space_group": "P2_1/m", "cell": {"a": 11.702, "b": 3.857, "c": 12.61, "beta": 106.57}, "sites": [["Sb", "2e", 0.1651, 0.25, 0.4692], ["As", "2e", 0.3651, 0.25, 0.9472], ["As", "2e", 0.584, 0.25, 0.6285], ["As", "2e", 0.911, 0.25, 0.152], ["Se", "2e", 0.1384, 0.25, 0.9855], ["Se", "2e", 0.2581, 0.25, 0.2962], ["Se", "2e", 0.5661, 0.25, 0.9003], ["Se", "2e", 0.6075, 0.25, 0.4433], ["Se", "2e", 0.7308, 0.25, 0.2105], ["Se", "2e", 0.9886, 0.25, 0.6331]]}}, "notes_on_the_results": {"notes": ["DFT reaches this structure both by itself and after a learned potential has taken the relaxation's first steps. No distortion of lower symmetry was looked for, except any that an order of spins or orbitals brings, so the crystal may be unstable against one.", "With a gap as narrow as this crystal's, r²SCAN+rVV10 can put the wrong valley lowest, as it does in Ge.", "Through its 6 Se, Sb shares edges with 4 Sb and 3 As, and corners with 2 As. Through its 6 Se, As1 shares edges with 6 As. Through its 5 Se, As2 shares edges with 3 Sb and 4 As, and corners with 2 Sb. Through its 3 Se, As3 shares edges with 2 As, and corners with 2 As (As–Se–As 98°).", "The strongest bonds, judged by their lengths, form chains, and the shortest contact between those is As–Se at 3.20 Å.", "No moments survive from a start with parallel spins.", "The band gap is indirect, from a point near k = (0.5, 0.15, −0.5) to a point near k = (0.01, 0, −0.32). The least direct gap lies at a point near k = (0, 0, 0.33). Here k is in the reciprocal axes of the conventional cell."]}, "run_times": {"relaxation_and_ground_state": ["The learned potential PET-MAD, first guess at the structure, which DFT may not use (20 atoms): 12 s on 4 vCPUs (Intel Xeon).", "r²SCAN+rVV10 single point, 2 runs (20 atoms, 18 k-points, spin-polarised): 12 s each on 16 vCPUs (AMD EPYC).", "r²SCAN+rVV10 single point (20 atoms, 32 k-points): 22 s on 4 vCPUs (AMD EPYC).", "r²SCAN+rVV10 relaxation, 4 runs (20 atoms): from 15 s (18 k-points, 8 steps) to 32 s (32 k-points, 13 steps) on 16 vCPUs (AMD EPYC), summing to 87 s.", "r²SCAN+rVV10 single point with band energies, 3 runs (20 atoms, 48 k-points): from 10 s (bands at 11 k-points) to 28 s (bands at 92 k-points) on 16 vCPUs (AMD EPYC), summing to 56 s.", "r²SCAN+rVV10+SOC single point with band energies (20 atoms, 32 k-points, bands at 12 k-points): 42 s on 16 vCPUs (AMD EPYC).", "Together these used 58 vCPU-minutes."]}}